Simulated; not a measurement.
{"formula": "BiAuSeS", "space_group": "R3m", "property": "Seebeck coefficient against doping and temperature", "of": {"carriers": "electrons"}, "method": {"name": "Boltzmann equation at a constant relaxation time, on r²SCAN's bands with spin–orbit coupling and without rVV10", "program": "The DFT code and BoltzTraP2 26.3.1", "known_error": "In our tests on 18 doped crystals with gaps under 1 eV in r²SCAN, it missed 76 measured coefficients by 24 μV/K in the median, and nine in ten by under 100."}, "notes": ["BoltzTraP2 interpolated the bands from 453 k-points that symmetry leaves distinct, and misses further points near the edges by about 1 meV.", "The undoped values hang on the gap, and the coefficient above all on the assumption that electrons and holes have the same relaxation time. At 300 K they hold only for a perfect crystal, since a real one's defects can outnumber so few carriers.", "Each mass is that of one parabolic band with as many electrons and the same conductivity or Seebeck coefficient. Those are of the electrons alone, and count the undoped crystal's own among them.", "The values without an axis are for grains of all orientations side by side.", "While one sign of carrier conducts, the coefficient depends on how the relaxation time changes with energy, and not on its length. The second set of values has scattering in proportion to the density of states, which in doped crystals missed measurements by more, nearly always falling short, and sometimes had the wrong sign.", "The highest power factor is sought among the dopings of 10¹⁷ to 10²¹ per cm³ that give the coefficient the carriers' own sign, and leave the Fermi level within 0.5 eV of the gap.", "Doping only moves the Fermi level in the static crystal's bands, which is crude at 10²¹ per cm³. Phonon drag and polarons are left out, and whether the crystal can be so doped or so heated isn't calculated.", "The remaining notes are on the crystal's structure and ground state.", "Without spin–orbit coupling, the gap in r²SCAN+rVV10 of a compound of Pb, Bi or Po can be far wider than the real one, as it is in PbTe and Bi₂Te₃.", "With spin–orbit coupling a gap in r²SCAN+rVV10 is usually too narrow, so it needn't be nearer the real one than the gap without."], "caution": "Some of these results are doubtful; see the notes after them.", "values": {"net_doping_per_cm3": [1e+18, 1e+19, 1e+20, 1e+21], "seebeck_coefficient_microvolt_per_K": {"300 K": [-342, -162, -54, null], "600 K": [-167, -238, -103, null], "900 K": [-46, -119, -141, null]}, "seebeck_coefficient_with_scattering_by_density_of_states_microvolt_per_K": {"300 K": [-283, -108, -10, null], "600 K": [-290, -180, -38, null], "900 K": [-200, -180, -69, null]}, "seebeck_coefficient_by_axis_microvolt_per_K": {"a": {"300 K": [-343, -162, -55, null], "600 K": [-276, -247, -106, null], "900 K": [-178, -204, -145, null]}, "c": {"300 K": [-332, -153, -34, null], "600 K": [334, -138, -69, null], "900 K": [393, 311, -80, null]}}, "conductivity_over_relaxation_time_1e18_per_ohm_m_s": {"300 K": [0.1, 0.99, 7.4, null], "600 K": [0.27, 0.9, 6.9, null], "900 K": [1.4, 1.6, 6.3, null]}, "conductivity_over_relaxation_time_by_axis_1e18_per_ohm_m_s": {"a": {"300 K": [0.14, 1.4, 10, null], "600 K": [0.33, 1.2, 9.7, null], "900 K": [1.6, 2.0, 8.8, null]}, "c": {"300 K": [0.028, 0.26, 1.5, null], "600 K": [0.15, 0.23, 1.3, null], "900 K": [0.96, 0.8, 1.2, null]}}, "undoped_seebeck_coefficient_microvolt_per_K": {"300 K": -242, "600 K": -89, "900 K": -36}, "undoped_seebeck_coefficient_with_scattering_by_density_of_states_microvolt_per_K": {"300 K": -632, "600 K": -307, "900 K": -202}, "undoped_seebeck_coefficient_by_axis_microvolt_per_K": {"a": {"300 K": -462, "600 K": -243, "900 K": -174}, "c": {"300 K": 521, "600 K": 429, "900 K": 400}}, "undoped_conductivity_over_relaxation_time_1e18_per_ohm_m_s": {"300 K": 0.002, "600 K": 0.24, "900 K": 1.4}, "undoped_conductivity_over_relaxation_time_by_axis_1e18_per_ohm_m_s": {"a": {"300 K": 0.0023, "600 K": 0.27, "900 K": 1.6}, "c": {"300 K": 0.0013, "600 K": 0.16, "900 K": 0.98}}, "undoped_carriers_of_each_sign_per_cm3": {"300 K": 1.4e+16, "600 K": 1.9e+18, "900 K": 1.3e+19}, "fermi_level_above_the_conduction_band_bottom_eV": {"300 K": [-0.04, 0.04, 0.2, null], "600 K": [-0.09, -0.01, 0.18, null], "900 K": [-0.05, -0.03, 0.15, null]}, "conductivity_mass_in_electron_masses": {"300 K": [0.27, 0.28, 0.38, null], "600 K": [0.32, 0.33, 0.41, null], "900 K": [0.39, 0.39, 0.46, null]}, "seebeck_mass_in_electron_masses": {"300 K": [0.31, 0.32, 0.39, null], "600 K": [0.34, 0.35, 0.4, null], "900 K": [0.38, 0.39, 0.42, null]}, "highest_power_factor_over_relaxation_time_1e10_W_per_m_K2_s": {"300 K": 2.7, "600 K": 7.5, "900 K": 13}, "doping_at_that_power_factor_per_cm3": {"300 K": 2e+19, "600 K": 6e+19, "900 K": 1e+20}, "seebeck_coefficient_at_that_power_factor_microvolt_per_K": {"300 K": -134, "600 K": -129, "900 K": -126}, "gap_of_these_bands_eV": 0.39}, "structure": {"cell": {"a": 4.242, "c": 22.924}, "sites": [["Bi", "3a", 0, 0, 0], ["Au", "3a", 0, 0, 0.4933], ["Se", "3a", 0, 0, 0.5974], ["S", "3a", 0, 0, 0.3946]], "relaxed_in": "r²SCAN+rVV10", "starting_structure": "a calculated one from the Alexandria database"}, "ground_state": {"method": "r²SCAN+rVV10", "program": "dft", "energy_above_hull_meV_per_atom": 126, "magnetic_order": "none"}, "notes_on_the_results": {"notes": ["The undoped crystal's own electrons and holes change the coefficient by 10 μV/K or more up to 10¹⁹ per cm³ at 600 K and up to 10¹⁹ at 900 K, and the second set's often at heavier doping and lower temperature too. Those values hang on the gap, and on giving electrons and holes the same relaxation time. r²SCAN usually makes a gap too narrow. HSE06 gives these bands a gap of 0.71 eV.", "The bands have a gap of 0.39 eV, against a gap of 0.98 eV without spin–orbit coupling.", "Within 0.3 eV of their bottom, the conduction bands have minima at Γ (one valley).", "A null Seebeck coefficient at one doping is where the Fermi level would lie over 0.5 eV beyond the gap, which wasn't calculated."]}, "run_times": {"this_property": ["r²SCAN single point, 2 runs (4 atoms): 6 s (81 k-points) and 12 s (392 k-points) on 4 vCPUs (AMD EPYC).", "r²SCAN single point with band energies, 3 runs (4 atoms, 242 k-points): from 9 s (bands at 19 k-points) to 18 s (bands at 151 k-points) on 4 vCPUs (AMD EPYC), summing to 41 s.", "r²SCAN+SOC single point with band energies, 2 runs (4 atoms, 196 k-points): 26 s (bands at 3 k-points) and 51 s (bands at 48 k-points) on 4 vCPUs (Intel Xeon).", "r²SCAN+SOC single point with band energies, 2 runs (4 atoms, 196 k-points): 14 s (bands at 182 k-points) and 18 s (bands at 260 k-points) on 16 vCPUs (AMD EPYC).", "BoltzTraP2, band interpolation and Boltzmann transport (4 atoms, 6 bands, 453 irreducible k-points): 32 s on 4 vCPUs (AMD EPYC).", "BoltzTraP2, band interpolation and search for valleys (4 atoms, 6 bands, 453 irreducible k-points): 27 s on 4 vCPUs (AMD EPYC).", "Together these used 22 vCPU-minutes."]}}